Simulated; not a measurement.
{"series": "Al(N(CH3)2)2(acac)* → Al(N(CH3)2)2* + acac* (acac is acetylacetonate, C5H7O2), on the clean faces of conductors", "what_changes": "the face", "about": "These values are gathered from the members' own records, and the series may have further members that aren't given here. A pair of members is compared in the methods that have both. The methods disagree on it if two put it in opposite orders, each by more than any stated margin, and it's otherwise too close to tell if one is within that margin. Signs are counted likewise. A percentage is null where the mean size is within the margin. Agreement between methods doesn't show that they're right.", "quantities": [{"quantity": "the reaction's energy, in eV", "methods_and_checks": ["Plane-wave PAW DFT. rev-vdW-DF2 made the structures and vibrations, from starts that learned potentials proposed, and r²SCAN+rVV10, optB88-vdW and RPBE are single points on those structures. optB88-vdW is close kin to rev-vdW-DF2, so their agreement shows little, and RPBE has no dispersion, so it binds large fragments too weakly. A star marks what is adsorbed. Each fragment is alone in its cell on a clean face, where a film that grows is crowded and rough. Energies are electronic, with no zero-point energy unless they say so. Against 9 binding energies of H, O and small molecules on Ru, Rh and Ir, derived from measurements, the mean absolute error was 0.33 eV (29% of the mean size) in rev-vdW-DF2, 0.49 (43%) in r²SCAN+rVV10, 0.33 (29%) in optB88-vdW and 0.29 (25%) in RPBE. In rev-vdW-DF2, all of them were too strong. RPBE's error is mostly that of NH₃ and two alkanes, which it binds too weakly or not at all. In rev-vdW-DF2, 7 differences between them of over 0.2 eV (0.61 on average) were 25% off, and 100% had the right sign. So rev-vdW-DF2 missed our pass mark (0.2 eV and 25%, with differences under 50% off and 85% right in sign). Trends between faces are barely tested. No measured case had a halogen, a precursor or a large ligand, or was on Mo or a compound. In all 26 whole reactions that were checked against tabulated enthalpies (of metal halides, carbonyls and RuO₄), all four methods put the way from the gaseous precursor to the film too far uphill, by a mean 1.6 to 1.9 eV a molecule (47% to 57% of the mean size). Their spread doesn't show this error, and how it's shared among the steps is unknown."], "members": [{"member": "Al₃Sc(111)", "rev-vdW-DF2": -0.01, "r²SCAN+rVV10": 0.1, "optB88-vdW": 0.03, "RPBE": -0.65}, {"member": "CoAl(110)", "rev-vdW-DF2": 0.39, "r²SCAN+rVV10": 0.51, "optB88-vdW": 0.51, "RPBE": 0.23}, {"member": "IrAl(110)", "rev-vdW-DF2": 0.19, "r²SCAN+rVV10": 0.36, "optB88-vdW": 0.21, "RPBE": -0.09}, {"member": "NiAl(100)", "rev-vdW-DF2": -0.15, "r²SCAN+rVV10": -0.02, "optB88-vdW": -0.12, "RPBE": -0.14}, {"member": "NiAl(110)", "rev-vdW-DF2": 0.59, "r²SCAN+rVV10": 0.58, "optB88-vdW": 0.63, "RPBE": 0.53}, {"member": "Ni₂Al₃(10-11)", "rev-vdW-DF2": 0.07, "r²SCAN+rVV10": 0.1, "optB88-vdW": 0.16, "RPBE": 0.09}, {"member": "RhAl(110)", "rev-vdW-DF2": 0.37, "r²SCAN+rVV10": 0.58, "optB88-vdW": 0.41, "RPBE": 0.09}, {"member": "RuAl(100)", "rev-vdW-DF2": 0.91, "r²SCAN+rVV10": 1.21, "optB88-vdW": 1.01, "RPBE": 0.7}, {"member": "RuAl(110)", "rev-vdW-DF2": 0.56, "r²SCAN+rVV10": 0.64, "optB88-vdW": 0.65, "RPBE": 0.45}, {"member": "η₂-CuAl(001)", "rev-vdW-DF2": 0.19, "r²SCAN+rVV10": 0.17, "optB88-vdW": 0.29, "RPBE": -0.27}, {"member": "θ-CuAl₂(001)", "note": "acac* moves an atom of the slab by 0.8 Å, so it doesn't simply lie on the face as that was cut.", "rev-vdW-DF2": -0.04, "r²SCAN+rVV10": 0.18, "optB88-vdW": -0.09, "RPBE": -0.02}, {"member": "θ-CuAl₂(101)", "rev-vdW-DF2": 0.45, "r²SCAN+rVV10": 0.56, "optB88-vdW": 0.55, "RPBE": 0.44}]}, {"quantity": "the barrier, as the rise from the reactants to the highest of them, the top and the products, in eV"}]}